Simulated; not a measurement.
{"formula": "Ba2ScNbO6", "space_group": "Fm-3m", "property": "band gap", "method": {"name": "HSE06, without phonons or spin–orbit coupling, but for the values that name the coupling", "program": "dft"}, "values": {"band_gap_eV": 4.23, "gap_type": "direct", "valence_top_at": "Γ", "conduction_bottom_at": "Γ", "least_direct_gap_eV": 4.23, "band_gap_with_spin_orbit_eV": 4.2}, "structure": {"cell": {"a": 8.238}, "sites": [["Ba", "8c", 0.25, 0.25, 0.25], ["Sc", "4a", 0, 0, 0], ["Nb", "4b", 0.5, 0.5, 0.5], ["O", "24e", 0.2571, 0, 0]], "relaxed_in": "r²SCAN", "starting_structure": "a calculated one from the Materials Project"}, "ground_state": {"method": "r²SCAN", "program": "dft", "energy_above_hull_meV_per_atom": 0, "band_gap_eV": 3.22, "magnetic_order": "none"}, "notes_on_the_results": {"notes": ["The gap with spin–orbit coupling is HSE06's, less the 0.03 eV that the coupling takes from the gap in r²SCAN on this structure."], "on_the_method": {"known_error": "In our tests on 35 oxides of early transition metals to which it gave over 4 eV, HSE06's gap was always wider than the measured one, mostly an edge of absorption, by 1.0 eV on average."}}, "run_times": {"this_property": ["HSE06 single point (10 atoms, 4×4×4 k-mesh): 9 s on 16 vCPUs (AMD EPYC).", "r²SCAN+SOC single point with band energies (10 atoms, 4×4×4 k-mesh, with a search for the band edges over many further k-points): 5 s on 16 vCPUs (AMD EPYC).", "Together these used 3.7 vCPU-minutes.", "Of these, the runs added for a study of the band edges with spin–orbit coupling (methods run: r²SCAN+SOC) used 80 vCPU-seconds.", "A calculation may also rest on runs that weren't added for it."]}}